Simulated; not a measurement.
{"formula": "Y4SnCSb", "space_group": "Cmcm", "property": "Mössbauer parameters", "of": {"nucleus": "121Sb"}, "method": {"name": "r²SCAN", "program": "dft", "known_error": "In our tests its isomer shifts missed 16 measured ones by 0.5 mm/s on average, and its quadrupole couplings missed 83 measured ones of various elements, three of them Sb's, by 10% in the median."}, "notes": ["The parameters are for atoms at rest. Velocities are for the γ ray of 37.13 keV. The coupling is eQVzz, for the ground level's tabulated quadrupole moment Q of −543 mb (Stone, IAEA, INDC(NDS)-0833, 2021).", "The isomer shift is against InSb, from the density at the nucleus by a straight line that is fitted to the measured shifts of 16 sites. In our tests that line put InSb itself at +0.47 mm/s, and not at zero. How well it ranks similar crystals hasn't been tested.", "Spin–orbit coupling is left out, which can move the gradients at and beside Sn and Sb. In our tests it moved some heavy elements' by next to nothing, and Bi's in Bi₂Se₃ by over half."], "structure": {"cell": {"a": 6.78, "b": 15.779, "c": 6.784}, "sites": [["Y", "4c", 0, 0.0902, 0.25], ["Y", "4c", 0, 0.4082, 0.25], ["Y", "8d", 0.25, 0.25, 0], ["Sn", "4c", 0, 0.8914, 0.25], ["C", "4c", 0, 0.2502, 0.25], ["Sb", "4c", 0, 0.6084, 0.25]], "relaxed_in": "r²SCAN", "starting_structure": "a calculated one from the Alexandria database"}, "values": {"sites": {"Sb": {"isomer_shift_mm_per_s": 1.69, "quadrupole_coupling_mm_per_s": 3.57, "Vzz_1e21_V_per_m2": -8.15, "asymmetry": 0.08, "Vzz_axis": "along b (towards a neighbouring Y)"}}}, "ground_state": {"method": "r²SCAN", "program": "dft", "energy_above_hull_meV_per_atom": 48, "magnetic_order": "none"}, "notes_on_the_results": {"notes": ["By Löwdin's projections, Sb's valence shell holds 1.53 s and 3.99 p electrons, of which the p orbital along the axis of Vzz holds 1.37 electrons, and the two across it 1.31 each on average. These counts move charge from anions to cations, so they compare only between sites with like neighbours, and to about 0.03 electron. In our tests an imbalance of under 0.2 electron followed the gradient poorly. In a few test crystals an s electron was worth about −19 mm/s of shift, and a p electron +1."]}, "run_times": {"this_property": ["r²SCAN single point with electric field gradients, 2 runs (14 atoms): 13 s (288 k-points) and 22 s (560 k-points) on 16 vCPUs (AMD EPYC).", "r²SCAN single point (14 atoms, 288 k-points): 16 s on 16 vCPUs (AMD EPYC).", "Together these used 14 vCPU-minutes."]}}